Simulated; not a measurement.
{"formula": "FeGaTeO6", "space_group": "P-31c", "property": "band gap", "method": {"name": "HSE06, without phonons or spin–orbit coupling, but for the values that name the coupling", "program": "dft", "known_error": "In our tests on 44 magnetic insulators of 3d metals, HSE06 missed the measured gap, mostly an edge of absorption, by 0.7 eV on average, and was usually too wide."}, "notes": ["Excitations within a partly filled d shell can absorb light far below this gap.", "That is with the moments along c, and is only an estimate, since a magnet's band edges may be other states in the two methods.", "The remaining notes are on the crystal's structure and ground state.", "r²SCAN+U can choose the wrong magnetic order, or give one to a crystal that really has none."], "structure": {"cell": {"a": 5.005, "c": 8.782}, "sites": [["Fe", "2b", 0, 0, 0], ["Ga", "2c", "1/3", "2/3", 0.25], ["Te", "2d", "2/3", "1/3", 0.25], ["O", "12i", 0.0073, 0.3476, 0.6303]], "relaxed_in": "r²SCAN+U (U = 2.5 eV on Fe)", "starting_structure": "a calculated one from the Alexandria database"}, "values": {"band_gap_eV": 3.48, "gap_type": "direct", "valence_top_at": "L", "conduction_bottom_at": "L", "least_direct_gap_eV": 3.48, "band_gap_with_spin_orbit_eV": 3.47, "sizes_of_the_largest_moments_within_atomic_spheres_μB": {"Fe": 4.14}}, "ground_state": {"method": "r²SCAN+U", "program": "dft", "energy_above_hull_meV_per_atom": 71, "band_gap_eV": 2.4, "band_gap_with_spin_orbit_eV": 2.4, "magnetic_order": "antiferromagnetic"}, "notes_on_the_results": {"notes": ["The gap with spin–orbit coupling is HSE06's, less the 0.01 eV that the coupling takes from the gap in r²SCAN+U on this structure."]}, "run_times": {"this_property": ["HSE06 single point with band energies (18 atoms, 48 k-points, bands at 2 k-points, spin-polarised): 62 s on 16 vCPUs (AMD EPYC)."]}}